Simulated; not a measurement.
{"formula": "In2S3", "space_group": "I4_1md", "property": "orbital make-up of the electronic states", "method": {"name": "r²SCAN+rVV10, with Löwdin's projections of the states", "program": "our DFT code", "known_error": "In our tests on 61 crystals, our DFT code and VASP agreed within 0.05 eV on a centre and 1 point on a share nine times in ten, but another choice of orbitals often changes a share by 10 to 60% of itself, and typically moves a centre by 0.1 eV, or by 0.3 for an early metal's d and 0.7 for a metal's p."}, "notes": ["Our DFT code projects the states on free atoms' orbitals, made orthogonal by Löwdin's method, and our own script averages over energy, so counts and shares are approximate.", "A shell's centre is the mean energy of the middle 80% of its filled states, over all its element's atoms, and its marks are the means around their 10% and 90% points. Its count includes its share of the bonds, so a formally empty shell has one too.", "Energies are from the valence-band top, and states are counted down to −17 eV. A shell may have gaps between its marks, so its centre is a mean and needn't be a level. Weight in a distant band can pull a mark far out, and the centre too.", "The shares of the highest filled and the lowest empty state are means over any states that are degenerate with them. Those within 0.3 eV can differ, since a flatter band nearby can outweigh that state.", "The rest of the states lies in shells that aren't named, such as most elements' outer s, or in no orbital, as between the atoms.", "These states are calculated without spin–orbit coupling, which would split In 5p.", "The remaining notes are on the crystal's structure and ground state.", "The gap in r²SCAN+rVV10 is typically 20 to 30% too narrow, by our tests."], "structure": {"cell": {"a": 7.224, "c": 11.431}, "sites": [["In", "8b", 0, 0.2365, 0], ["S", "4a", 0, 0, 0.621], ["S", "8b", 0, 0.2473, 0.216]], "relaxed_in": "r²SCAN+rVV10", "starting_structure": "a calculated one from the Alexandria database"}, "values": {"filled_shells": {"In 5s": {"electrons_per_atom": 0.9, "centre_eV": -5.72, "lower_mark_eV": -12.3, "upper_mark_eV": -3.4}, "In 5p": {"electrons_per_atom": 1.5, "centre_eV": null, "lower_mark_eV": null, "upper_mark_eV": -1.3}, "S 3p": {"electrons_per_atom": 4.6, "centre_eV": -1.85, "lower_mark_eV": -4.6, "upper_mark_eV": -0.4}}, "shares_within_0.3_eV_of_the_valence_band_top_percent": {"S 3p": 97, "In 5p": 1, "the rest": 2}, "shares_within_0.3_eV_of_the_conduction_band_bottom_percent": {"In 5s": 46, "S 3p": 36, "In 5p": 3, "the rest": 16}, "shares_of_the_highest_filled_state_percent": {"S 3p": 98, "the rest": 2}, "shares_of_the_lowest_empty_state_percent": {"In 5s": 49, "S 3p": 34, "the rest": 17}}, "ground_state": {"method": "r²SCAN+rVV10", "program": "our DFT code", "energy_above_hull_meV_per_atom": 108, "magnetic_order": "none"}, "notes_on_the_results": {"notes": ["Part of In 5p lies far down, among the s bands, which pull its lower mark down to −12.3 eV, and can pull its centre too, which comes out at −5.16 eV, so neither is given as a value.", "The remaining notes are on the crystal's structure and ground state.", "The crystal lies 108 meV per atom above another structure of this formula, a measured one (COD 4000813) in space group I4_1/amd."]}, "run_times": {"this_property": ["Our DFT code, r²SCAN+rVV10 single point with density of states (10 atoms, 5×5×5 k-mesh, 10×10×10 k-mesh for the density of states): 25 s on 16 vCPUs (AMD EPYC)."]}}